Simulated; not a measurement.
{"formula": "WCoNi", "space_group": "Imm2", "property": "magnetocrystalline anisotropy and orbital moments", "method": {"name": "r²SCAN with spin–orbit coupling, in the projected form, by second variation, summed by tetrahedra", "program": "dft", "known_error": "On 20 ferromagnetic metals in our tests, given their measured structures and orders, it had the measured easy direction for 16 and the anisotropy constant within a factor of two for 10, but another order can reverse its sign. r²SCAN has no unique form for spins that can tilt. On 60 random magnets with small cells, in the DFT code but with smearing, older PAW data and coarser k-meshes, the spin–orbit part in its multicollinear form, which we trust less, differed from the projected form's by a median of 21%, and had the other sign for 6. In the projected form, second variation came within 10% of self-consistent runs for 56 of the 58 of those that had both."}, "notes": ["These values belong to the calculated collinear order, which may well not be the real one, and another order would have others.", "With so heavy an element, second variation can be a third off a self-consistent result.", "The anisotropy is for 0 K, and includes the dipolar energy. We haven't tested the orbital moments against measurements.", "The remaining notes are on the crystal's structure and ground state.", "r²SCAN puts the magnetic metals Cr, Fe and Co too low in energy beside many of their compounds, so one that has been made can seem unstable, most of all where that element is among its competing phases.", "r²SCAN can give a metal moments that are too large, or that the real one lacks, and can choose the wrong order."], "caution": "The crystal's structure or ground state is in some doubt; see the notes after the results.", "structure": {"cell": {"a": 2.987, "b": 3.156, "c": 7.803}, "sites": [["W", "2a", 0, 0, 0], ["Co", "2a", 0, 0, 0.3306], ["Ni", "2a", 0, 0, 0.6691]], "relaxed_in": "r²SCAN", "starting_structure": "a calculated one from the Alexandria database"}, "values": {"anisotropy_constant_MJ_per_m3": 1.83, "anisotropy_energy_meV_per_magnetic_atom": 0.42, "easy_axis": "c", "hard_axis": "[1 0.64 0]", "direction_is_clear_of_the_k_point_error": true, "orbital_moments_μB": {"spins along c": {"W": 0.001, "Co": 0.11, "Ni": 0.027}, "spins along [−0.71 1 0]": {"W": -0.01, "Co": 0.07, "Ni": 0.034}}}, "ground_state": {"method": "r²SCAN", "program": "dft", "energy_above_hull_meV_per_atom": 99, "magnetic_order": "antiferromagnetic"}, "notes_on_the_results": {"notes": ["In the calculated order, spins are opposed in all of the Co–Co pairs at 2.99 Å and in all at 3.16 Å. The real crystal's pattern can be another.", "Spin–orbit coupling is added to the collinear state by second variation. In r²SCAN the spin moments within atomic spheres are W ±0.08, Co ±1.29, Ni ±0.22 μB.", "The easiest direction is c. Spins along [−0.71 1 0] cost 0.42 meV per magnetic atom more, and along [1 0.64 0], the hardest, 0.73. The barrier between the first two is K = 1.83 MJ/m³, to within about 0.06 from the k-points and how they are summed. The order has less symmetry than the crystal, and this is for the domain whose spins are reversed by the shortest step along [1 −1 1] and kept by that along [111].", "In meV per magnetic atom, the energy along [−0.71 1 0] less that along c is made of +0.43 from spin–orbit coupling in second variation with smearing, +0.00 from removing the smearing and +0.00 from the dipolar fields between the atoms (without a sample's shape). Half the change in each element's spin–orbit energy is W +0.19, Co +0.25, Ni −0.03. That splits what two elements cause together equally between them, and would add up to the first part if second order were exact.", "Orbital moments are means over a site's atoms, projected on orthogonalised (Löwdin) atomic orbitals, in second variation, and positive where parallel to the atom's spin.", "The dipolar part is summed over the spin density of the run without spin–orbit coupling. It leaves out each atom's field on itself, taking an atom to be all the points that lie nearest to it.", "In its projected form, r²SCAN sees the spin density only along the direction that is being tested, so a tilt of the spins away from that direction has no exchange field.", "The finest k-mesh has 4,200 points. The directions' energies are summed on it by tetrahedra, which have no smearing but converge more slowly with the k-mesh. The density, the spin and orbital moments and the elements' shares have a Gaussian smearing of 0.1 eV. The PAW data and the cutoff, of 561 eV, are the defaults of the DFT code.", "The remaining notes are on the crystal's structure and ground state.", "The crystal's relaxation moved far from the starting structure."]}, "run_times": {"this_property": ["r²SCAN single point (6 atoms, 525 k-points, spin-polarised): 20 s on 4 vCPUs (Intel Xeon).", "NumPy and SciPy, dipolar sum over the spin density: 2 s on 4 vCPUs (Intel Xeon).", "r²SCAN single point with force-theorem magnetic anisotropy, continued from the converged state (6 atoms, 525 k-points, 4,200-point k-mesh for the non-self-consistent bands, spin-polarised): 6.6 min on 4 vCPUs (Intel Xeon).", "Together these used 28 vCPU-minutes."]}}